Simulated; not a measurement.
{"formula": "Sr3AuGa", "space_group": "C2/m", "property": "relaxed structure and formation energy", "method": {"name": "r²SCAN", "program": "dft", "known_error": "On alloys and other crystals with few anions or none in our tests, it missed measured formation enthalpies by 0.05 eV per atom and volumes by 1.5% on average. Its competing phases and elements may have used any of our builds. Put on one zero, their energies agreed within 0.13 meV per atom in nine of ten, but about one magnetic run in fifty ended in another state."}, "notes": ["A learned potential took the relaxation's first steps, and DFT finished it. No distortion of lower symmetry was looked for, except any that an order of spins or orbitals brings, so the crystal may be unstable against one.", "The values with spin–orbit coupling rest on a further run, with no atom moved and the spins started along c. All the others leave it out.", "The hull is built from a list of measured and predicted phases of these elements, in the same method. Most of those were relaxed by a learned potential and then loosely by DFT, which in a few left the potential's cell as it was.", "In our tests the cohesive energies of 22 transition metals missed by 0.4 eV per atom on average, and a compound carries its elements' errors in proportion.", "The states at the Fermi level are averaged over about 0.1 eV.", "A label such as Sr1 counts that element's sites, in the structure's order.", "The formation energy is relative to fcc Sr (ferromagnetic in r²SCAN, unlike the real metal; the moments lower that metal by about 8 meV per Sr atom), fcc Au and α-Ga.", "Our list of phases has no other structure of this formula, so none was compared."], "caution": "Some of these results are doubtful; see the notes after them.", "values": {"formation_energy_eV_per_atom": -0.492, "energy_above_hull_meV_per_atom": 66, "cohesive_energy_eV_per_atom": 2.82, "band_gap_eV": 0.0, "states_at_fermi_level_per_eV_per_atom": 0.7, "unenhanced_sommerfeld_coefficient_mJ_per_K2_per_mol_of_atoms": 1.65, "density_g_per_cm3": 4.9, "volume_Å3_per_atom": 35.89, "magnetic_order": "ferromagnetic", "kind_of_order_is_decided_in_this_method": false, "net_moment_μB_per_formula_unit": 0.33, "formation_energy_with_spin_orbit_eV_per_atom": -0.497, "band_gap_with_spin_orbit_eV": 0.0, "dimensions_of_bonding": 3, "is_polar": false, "nearest_neighbours_Å": {"Ga–Ga": 2.54, "Sr–Au": 3.2, "Sr–Ga": 3.25}, "neighbours": {"Sr1": "4 Au (2 at 3.20 and 2 at 3.26 Å) and 9 Sr at 3.58 to 4.35 Å", "Sr2": "2 Au at 3.27 Å, 3 Ga (2 at 3.34 and 1 at 3.44 Å) and 6 Sr at 4.02 to 4.30 Å", "Sr3": "3 Ga (2 at 3.25 and 1 at 3.40 Å), 1 Au at 3.30 Å and 9 Sr at 4.16 to 4.35 Å", "Au": "7 Sr at 3.20 to 3.30 Å and 1 Au at 3.23 Å", "Ga": "2 Ga at 2.54 Å (116° apart) and 6 Sr at 3.25 to 3.44 Å"}, "lowest_mixture_of_other_formulas": [{"formula": "Sr2Au", "space_group": "Pbca", "share_of_atoms": 0.429, "formation_energy_eV_per_atom": -0.59, "structure_is_by_analogy": true}, {"formula": "Sr8Ga7", "space_group": "P2_13", "share_of_atoms": 0.429, "formation_energy_eV_per_atom": -0.481, "structure_is_from": "the Materials Project"}, {"formula": "Sr3Au2", "space_group": "R-3", "share_of_atoms": 0.143, "formation_energy_eV_per_atom": -0.693, "structure_is_from": "the Materials Project"}], "energy_above_that_mixture_meV_per_atom": 66}, "structure": {"cell": {"a": 22.516, "b": 4.303, "c": 7.516, "beta": 99.71}, "sites": [["Sr", "4i", 0.0111, 0, 0.2415], ["Sr", "4i", 0.1796, 0, 0.1309], ["Sr", "4i", 0.3614, 0, 0.3599], ["Au", "4i", 0.4282, 0, 0.0009], ["Ga", "4i", 0.2415, 0, 0.5815]], "relaxed_in": "r²SCAN", "before_relaxation": {"source": "a calculated one from the Alexandria database", "space_group": "C2/m", "cell": {"a": 22.565, "b": 4.358, "c": 7.422, "beta": 99.23}, "sites": [["Sr", "4i", 0.0108, 0, 0.2422], ["Sr", "4i", 0.1812, 0, 0.1207], ["Sr", "4i", 0.3629, 0, 0.3718], ["Au", "4i", 0.4263, 0, 0], ["Ga", "4i", 0.2414, 0, 0.5898]]}}, "notes_on_the_results": {"notes": ["The magnetic order is undecided, since no order with opposed spins was tried. DFT often gives a metal weak moments that the real one lacks, so this one's may not be real.", "Its states at the Fermi level have no value with spin–orbit coupling, since the ground state and the further runs with it and without it don't all have the same net moment, which may or may not be the coupling's doing."]}, "run_times": {"relaxation_and_ground_state": ["The learned potential PET-MAD, first guess at the structure, which DFT may not use (10 atoms): 12 s on 4 vCPUs (AMD EPYC).", "r²SCAN single point, 2 runs (10 atoms): 11 s (96 k-points, light settings) and 41 s (36 k-points, spin-polarised) on 4 vCPUs (AMD EPYC).", "r²SCAN single point, 2 runs (10 atoms, 96 k-points, spin-polarised, light settings): 13 to 15 s each on 16 vCPUs (AMD EPYC).", "r²SCAN relaxation, 4 runs (10 atoms): from 17 s (288 k-points, 3 steps) to 62 s (288 k-points, spin-polarised, 3 steps) on 16 vCPUs (AMD EPYC), summing to 2.6 min.", "r²SCAN single point with band energies (10 atoms, 288 k-points, bands at 204 k-points, spin-polarised): 59 s on 16 vCPUs (AMD EPYC).", "r²SCAN single point with density of states (10 atoms, 64 k-points, 512-point k-mesh for the density of states, spin-polarised): 31 s on 16 vCPUs (AMD EPYC).", "r²SCAN+SOC single point with density of states (10 atoms, 64 k-points, 512-point k-mesh for the density of states): 1.9 min on 16 vCPUs (AMD EPYC).", "Together these used 1.8 vCPU-hours."]}}